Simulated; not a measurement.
{"formula": "B4C", "space_group": "R-3m", "property": "formation and cohesive energy", "units": {"formation energy": "eV per atom", "cohesive energy": "eV per atom"}, "notes": ["These energies are for 0 K, without zero-point motion, and without spin–orbit coupling unless their method names it.", "The starting structure is a calculated one from the Materials Project, with 15 atoms in the primitive cell.", "This is the ideal B₁₂(CCC) structure that was first published. Real boron carbide has mostly B₁₁C icosahedra and C–B–C chains, and a model of that is calculated apart.", "A method without structure_from relaxed the crystal itself. Its time sums all of its runs on this crystal, with any search of magnetic orders. A method with structure_from starts from that ground state, whose runs its time leaves out, and so does one with relaxed_again_from, which then relaxes the crystal by its own method. Runs on elements and free atoms, which many crystals share, are mostly left out too. Machines differ, so like runs' times can differ severalfold. K-points are counted before symmetry."], "calculated": {"learned potentials": [{"method": "MACE-MPA-0 (a learned potential that was trained on PBE), at its own relaxed structure and not DFT's", "program": "UPET 0.3.1; MACE 0.3.16; ASE 3.30", "values": {"formation energy": -0.029}, "vCPU_hours": 0.29, "longest_run": "The learned potentials MACE-MPA-0, PET-MAD, PET-OMat and PET-OMATPES, relaxation in each (28 atoms): 69 s on 4 vCPUs (AMD EPYC)", "time_is_shared_with": ["PET-MAD", "PET-OMATPES", "PET-OMat"]}, {"method": "PET-MAD (a learned potential that was trained on r²SCAN), at its own relaxed structure and not DFT's", "program": "UPET 0.3.1; MACE 0.3.16; ASE 3.30", "values": {"formation energy": -0.059}, "vCPU_hours": 0.29, "longest_run": "The learned potentials MACE-MPA-0, PET-MAD, PET-OMat and PET-OMATPES, relaxation in each (28 atoms): 69 s on 4 vCPUs (AMD EPYC)", "time_is_shared_with": ["PET-OMATPES", "PET-OMat", "MACE-MPA-0"]}, {"method": "PET-OMat (a learned potential that was trained on PBE), at its own relaxed structure and not DFT's", "program": "UPET 0.3.1; MACE 0.3.16; ASE 3.30", "values": {"formation energy": 0.004}, "vCPU_hours": 0.29, "longest_run": "The learned potentials MACE-MPA-0, PET-MAD, PET-OMat and PET-OMATPES, relaxation in each (28 atoms): 69 s on 4 vCPUs (AMD EPYC)", "time_is_shared_with": ["PET-MAD", "PET-OMATPES", "MACE-MPA-0"]}, {"method": "PET-OMATPES (a learned potential that was trained on r²SCAN), at its own relaxed structure and not DFT's", "program": "UPET 0.3.1; MACE 0.3.16; ASE 3.30", "values": {"formation energy": -0.042}, "vCPU_hours": 0.29, "longest_run": "The learned potentials MACE-MPA-0, PET-MAD, PET-OMat and PET-OMATPES, relaxation in each (28 atoms): 69 s on 4 vCPUs (AMD EPYC)", "time_is_shared_with": ["PET-MAD", "PET-OMat", "MACE-MPA-0"]}], "the local density approximation": [{"method": "LDA", "program": "our DFT code", "notes": ["Its PAW files were made for PBE, and in tests two programs' LDA formation energies typically differed by 0.01 eV per atom, and by 0.02 in oxides."], "values": {"formation energy": -0.033}, "vCPU_hours": 0.042, "longest_run": "Our DFT code, LDA single point with band energies (15 atoms, 80 k-points, bands at 67 k-points): 7 s on 4 vCPUs (Intel Xeon)"}], "GGAs": [{"method": "BLYP", "program": "our DFT code", "values": {"formation energy": -0.05}, "vCPU_hours": 0.038, "longest_run": "Our DFT code, BLYP relaxation (15 atoms, 80 k-points, 6 steps): 6 s on 4 vCPUs (Intel Xeon)"}, {"method": "PBE", "program": "VASP 6.6.1", "values": {"formation energy": -0.029}}, {"method": "PBE", "program": "our DFT code", "values": {"formation energy": -0.03}, "vCPU_hours": 0.06, "longest_run": "Our DFT code, PBE single point (15 atoms, 80 k-points, spin-polarised): 15 s on 4 vCPUs (Intel Xeon)"}, {"method": "PBEsol", "program": "our DFT code", "values": {"formation energy": -0.029}, "vCPU_hours": 0.053, "longest_run": "Our DFT code, PBEsol relaxation (15 atoms, 80 k-points, 6 steps): 18 s on 4 vCPUs (Intel Xeon)"}, {"method": "PBEsol", "program": "VASP 6.6.1", "values": {"formation energy": -0.029}}, {"method": "revPBE", "program": "our DFT code", "values": {"formation energy": -0.025}, "vCPU_hours": 0.041, "longest_run": "Our DFT code, revPBE relaxation (15 atoms, 80 k-points, 6 steps): 7 s on 4 vCPUs (Intel Xeon)"}, {"method": "RPBE", "program": "our DFT code", "values": {"formation energy": -0.024}, "vCPU_hours": 0.038, "longest_run": "Our DFT code, RPBE relaxation (15 atoms, 80 k-points, 6 steps): 5 s on 4 vCPUs (Intel Xeon)"}], "GGAs with dispersion forces": [{"method": "BEEF-vdW", "program": "VASP 6.6.1", "values": {"formation energy": -0.037}}, {"method": "optB86b-vdW", "program": "VASP 6.6.1", "values": {"formation energy": -0.044}}, {"method": "optB88-vdW", "program": "VASP 6.6.1", "values": {"formation energy": -0.053}}, {"method": "PBE+D3", "program": "our DFT code", "values": {"formation energy": -0.031}, "vCPU_hours": 0.07, "longest_run": "Our DFT code, PBE+D3 single point with band energies (15 atoms, 80 k-points, bands at 67 k-points): 11 s on 4 vCPUs (Intel Xeon)"}, {"method": "rev-vdW-DF2", "program": "VASP 6.6.1", "values": {"formation energy": -0.043}}, {"method": "revPBE+D3", "program": "our DFT code", "values": {"formation energy": -0.028}, "vCPU_hours": 0.051, "longest_run": "Our DFT code, revPBE+D3 relaxation (15 atoms, 80 k-points, 6 steps): 14 s on 4 vCPUs (Intel Xeon)"}, {"method": "rVV10", "program": "VASP 6.6.1", "values": {"formation energy": -0.047}}, {"method": "vdW-DF-cx", "program": "VASP 6.6.1", "values": {"formation energy": -0.04}}, {"method": "vdW-DF2", "program": "VASP 6.6.1", "values": {"formation energy": -0.063}}, {"method": "vdW-DF3-opt2", "program": "VASP 6.6.1", "values": {"formation energy": -0.043}}, {"method": "BEEF-vdW, with its ensemble's spread", "program": "VASP 6.6.1", "relaxed_again_from": "r²SCAN", "uncertainty_of_the_calculation": {"formation energy": 0.03}, "values": {"formation energy": -0.037}}], "meta-GGAs": [{"method": "LAK", "program": "VASP 6.6.1", "values": {"formation energy": -0.045}}, {"method": "MS2", "program": "VASP 6.6.1", "values": {"formation energy": -0.039}}, {"method": "revTPSS", "program": "VASP 6.6.1", "notes": ["In our tests this functional took one or more elements, which it isn't run on, to energies that seem too low by over 0.1 eV per atom. A compound could do the same."], "values": {"formation energy": -0.03}}, {"method": "r²SCAN", "program": "our DFT code", "values": {"formation energy": -0.048, "cohesive energy": 6.52}, "vCPU_hours": 0.054, "longest_run": "Our DFT code, r²SCAN relaxation (15 atoms, 80 k-points, 6 steps): 10 s on 4 vCPUs (Intel Xeon)"}, {"method": "r²SCAN", "program": "VASP 6.6.1", "values": {"formation energy": -0.046, "cohesive energy": 6.5}}, {"method": "r²SCAN", "program": "ABINIT 10.8.3", "values": {"formation energy": -0.044}}, {"method": "r²SCAN+D3", "program": "our DFT code", "values": {"formation energy": -0.048}, "vCPU_hours": 0.079, "longest_run": "Our DFT code, r²SCAN+D3 single point (15 atoms, 80 k-points, spin-polarised): 28 s on 4 vCPUs (Intel Xeon)"}, {"method": "r²SCAN+D4", "program": "our DFT code", "values": {"formation energy": -0.048}, "vCPU_hours": 0.083, "longest_run": "Our DFT code, r²SCAN+D4 relaxation (15 atoms, 80 k-points, 5 steps): 28 s on 4 vCPUs (Intel Xeon)"}, {"method": "r²SCAN+rVV10", "program": "our DFT code", "values": {"formation energy": -0.051, "cohesive energy": 6.63}, "vCPU_hours": 0.083, "longest_run": "Our DFT code, r²SCAN+rVV10 relaxation (15 atoms, 80 k-points, 5 steps): 14 s on 4 vCPUs (Intel Xeon)"}, {"method": "r²SCAN-L", "program": "VASP 6.6.1", "notes": ["In our tests this functional took one or more elements, which it isn't run on, to energies that seem too low by over 0.1 eV per atom. A compound could do the same."], "values": {"formation energy": -0.046}}, {"method": "SCAN", "program": "VASP 6.6.1", "values": {"formation energy": -0.049}}], "hybrid functionals": [{"method": "B3LYP", "program": "our DFT code", "values": {"formation energy": -0.051}, "vCPU_hours": 0.44, "longest_run": "Our DFT code, B3LYP single point with band energies (15 atoms, 80 k-points, bands at 5 k-points): 63 s on 16 vCPUs (Intel Xeon)"}, {"method": "HSE06", "program": "our DFT code", "values": {"formation energy": -0.033}, "vCPU_hours": 0.23, "longest_run": "Our DFT code, HSE06 relaxation (15 atoms, 50 k-points, 4 steps): 18 s on 16 vCPUs (Intel Xeon)"}, {"method": "HSE06", "program": "VASP 6.6.1", "values": {"formation energy": -0.033}}, {"method": "HSE06+D3", "program": "our DFT code", "values": {"formation energy": -0.032}, "vCPU_hours": 0.89, "longest_run": "Our DFT code, HSE06+D3 relaxation (15 atoms, 50 k-points, 5 steps): 2.2 min on 16 vCPUs (Intel Xeon)"}, {"method": "HSEsol", "program": "our DFT code", "values": {"formation energy": -0.034}, "vCPU_hours": 0.46, "longest_run": "Our DFT code, HSEsol single point with band energies (15 atoms, 80 k-points, bands at 5 k-points): 64 s on 16 vCPUs (Intel Xeon)"}, {"method": "PBE0", "program": "our DFT code", "values": {"formation energy": -0.034}, "vCPU_hours": 0.23, "longest_run": "Our DFT code, PBE0 relaxation (15 atoms, 50 k-points, 4 steps): 19 s on 16 vCPUs (Intel Xeon)"}, {"method": "r²SCAN0", "program": "our DFT code", "values": {"formation energy": -0.047}, "vCPU_hours": 0.96, "longest_run": "Our DFT code, r²SCAN0 relaxation (15 atoms, 50 k-points, 5 steps): 2.2 min on 16 vCPUs (Intel Xeon)"}, {"method": "r²SCANh", "program": "our DFT code", "values": {"formation energy": -0.048}, "vCPU_hours": 0.39, "longest_run": "Our DFT code, r²SCANh single point with band energies (15 atoms, 80 k-points, bands at 5 k-points): 53 s on 16 vCPUs (Intel Xeon)"}], "the RPA": [{"method": "RPA", "program": "VASP 6.6.1", "structure_from": "r²SCAN", "uncertainty_of_the_calculation": {"formation energy": 0.03, "cohesive energy": 0.05}, "notes": ["The RPA's orbitals, r²SCAN's and not PBEsol's, were chosen here partly because they matched measured energies and volumes slightly better, in tests that may have included this crystal."], "values": {"formation energy": -0.05, "cohesive energy": 5.95}}], "quantum Monte Carlo and coupled clusters": [{"method": "AFQMC", "program": "Our DFT code; VASP 6.6.1", "structure_from": "r²SCAN", "uncertainty_of_the_calculation": {"cohesive energy": 0.07}, "notes": ["Our DFT code calculated the energy by auxiliary-field quantum Monte Carlo (AFQMC) for the structure that r²SCAN relaxed, in a supercell of 15 atoms at one k-point, with a basis made from PBEsol's orbitals. VASP carried it to the infinite crystal by the random-phase approximation (RPA) on Hartree–Fock orbitals."], "values": {"cohesive energy": 6.34}}, {"method": "diffusion Monte Carlo", "program": "QMCPACK 4.4.0; Quantum ESPRESSO 7.5", "structure_from": "r²SCAN", "uncertainty_of_the_calculation": {"cohesive energy": 0.07}, "values": {"cohesive energy": 6.39}}]}, "without_a_value": [{"methods": ["AM05 in VASP"], "why": "It ran, and gave no value of this that we count. Its report says: Elemental C couldn't be calculated in AM05, so there is no formation energy."}, {"methods": ["OFR2 in VASP"], "why": "Our set-up doesn't run it."}]}